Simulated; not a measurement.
{"title": "Selective deposition: Ru(tmm)(CO)₃ [tricarbonyl(trimethylenemethane)ruthenium] on a layer of the inhibitor IiPr [1,3-diisopropylimidazol-2-ylidene] on amorphous SiO₂ with 4.1 OH per nm²", "layer": {"each_molecule_binds_by": "IiPr + H* → C₉H₁₇N₂*", "molecules_in_the_full_cell": 1, "molecules_per_nm2": 0.7, "note": "The layer is taken as given here, whether or not it would form and last at a process's temperature."}, "notation": "A star marks what is bound to the surface, and an inhibitor's group is written as its formula in square brackets.", "series": [{"series": "Selective deposition: Ru(tmm)(CO)₃ [tricarbonyl(trimethylenemethane)ruthenium] on a layer of IiPr [1,3-diisopropylimidazol-2-ylidene] on each surface", "what_changes": "the surface"}, {"series": "Selective deposition: each precursor on a layer of IiPr [1,3-diisopropylimidazol-2-ylidene] on amorphous SiO₂ with 4.1 OH per nm²", "what_changes": "the precursor"}, {"series": "Selective deposition: Ru(tmm)(CO)₃ [tricarbonyl(trimethylenemethane)ruthenium] on a layer of each inhibitor on amorphous SiO₂ with 4.1 OH per nm²", "what_changes": "the inhibitor"}], "method": {"slab": "The slab was cut from a glass that the learned potential PET-MAD-S 1.6 quenched from the melt, and that r²SCAN+rVV10 relaxed to zero stress. Its lower part is held, and the cut bonds there are capped with H or OH. That potential chose which silanols to condense, and annealed the top, and r²SCAN+rVV10 then chose among several forms. Learned potentials proposed the layer's packing. For this record DFT relaxed all but the 34 held atoms of the slab's 128 (Si₂₉C₉H₂₈N₂O₆₀), in a periodic cell of 12.05 by 12.04 Å at 91° (1.45 nm²) that is 27.5 Å high.", "dft": "Plane-wave PAW DFT, with a cutoff of 540 eV (around which the plane waves fade out), the Γ point alone, Gaussian smearing of 0.01 eV and a dipole correction. Each gas is one molecule in a box, at the same cutoff. Structures were converged on r²SCAN+rVV10's own forces, to 0.05 eV/Å, or at worst 0.1, unless a doubt says otherwise, by our optimiser, in which a learned potential only chooses the next point. Each energy is then a single point with a search for lower electronic states, magnetic ones included. The values in HSE06-D3(BJ), optB88-vdW, rev-vdW-DF2 and ωB97M-V are such single points on r²SCAN+rVV10's structures, and not those methods' own minima or saddles.", "search": "The structures were proposed by the potential PET-MAD (PET-MAD-S 1.6, learned from r²SCAN without spin), with D3(BJ) added. For binding, the whole precursor was dropped on the layer from up to 32 starts, and the lowest were briefly annealed with the layer. A reaction's own start counts as bound too, unless the potential's way in to it has a hump that would hinder it. A lower start behind such a hump is noted, or listed as a reaction if it binds by over 1.8 eV. Each search's energies count from the lowest, in DFT, of a few forms of the layer alone, among them any lower one that it had itself made. These reactions were searched, unless a note says otherwise: the sort that is fastest on the clean face and up to two others, at the roomiest places that the layer leaves, and the likeliest of a few sorts of attack on the inhibitor. For each, the precursor was lowered into the layer from up to 32 starts, held with its bonds half made, and annealed. The lowest structures were climbed to saddles, or scanned along those bonds. Where the top was low, the precursor was also drawn back out by stages, to look for a higher point on its way in. DFT then converged the best path's top and its products, but didn't follow the path between them. A saddle has a negative curvature in DFT along the reacting bonds, and may have soft unstable motions besides. Where none was reached, the top is a structure that springs held, without the springs' energy, which can lie above or below the true saddle. Where the way in has a top too, the values are for the one whose free energy at 500 K is estimated to be higher, and each rate takes whichever is higher by its own method and temperature. A second learned potential also annealed some of the best structures, and its structure is used where DFT found that clearly lower. A lower pose or path, or another reaction altogether, may exist.", "warnings": "The optimiser's points go through the program's interface for dynamics, which can warn of a trajectory's energy whenever the search jumps to an unrelated structure. A real change of electronic state at a given structure shows against its single point, and is then listed as a doubt.", "states": "All of these are r²SCAN+rVV10's, unless a key names another method. An atom's number is its place in the cell, and a bonded neighbour is any atom within about 1.3 times the sum of the covalent radii, which at a saddle can be a mere contact. Energies count from the surface before the step, with any arriving gas far away. A slab's gap and edges are those of the whole thin slab at its k-points, surface states and underside included, so they aren't the material's own. The dipole is the whole cell's, and is positive where its positive end is on top. The room above a site is the mean distance to the inhibitors' nearest heavy atom from points 1.5, 3 and 4.5 Å above it, each counted up to 6 Å. Positions are those of the precursor and the atoms that hold it, with the vacuum along +z.", "rates": "Rates are by transition-state theory, from each named method's energies on r²SCAN+rVV10's structures, with a value for each temperature. The spread is the range of the methods' logarithms. rev-vdW-DF2 and optB88-vdW are close kin, so their agreement shows little. Gases are ideal, with their translation, rigid rotation, symmetry number and spin. Calculated vibrations are r²SCAN+rVV10's harmonic ones, of the whole molecule and of the surface's light atoms that it engages. A small imaginary one counts as real, and any under 50 cm⁻¹ is raised to that. Estimated vibrations come from a rule of ours, which turns a gas's rigid motions into soft vibrations and is fitted to calculated ones, so their prefactors are only typical ones. On 919 calculated states, most of them outside that fit, it misses the free energy's thermal part by 12% on average (about 13-fold in a rate at 280 °C), and by far more with bulky ligands, so it's shifted to match a like calculated state where there is one. For a bulky precursor that is bonded or reacting on an insulator's layer, that shift instead comes from fits of ours to how tightly its structure is held, made on about 4,000 calculated states. With each face left out in turn, they miss those states' thermal part by 5% on average (about threefold in a rate at 250 °C). They're less sure in the most crowded states, and at a top that is no saddle. Every site is taken to cover 0.2 nm², to match the calculated one, to ignore its neighbours and to trap each molecule that strikes it while it's empty. Desorption follows from that by detailed balance. “At once” marks a constant over kT/h, about 10¹³ s⁻¹, where this theory fails and no spread is given. A reaction's rate is how fast an unreacted site is converted for good, if that were its only reaction. A product can fall back until its by-product leaves, or until a further step uses it up, which is assumed to take a second. Only the time that a site spends unreacted is counted, so a rate can exceed that step's. The rate includes the wait for a molecule, so it can't exceed the collisions, and methods that all reach that limit may still differ on the barrier. Tunnelling, other conformers and a weakly bound molecule's free gliding are left out, so the spread isn't the whole error. These are single steps on an ideal face, and not rates of growth."}, "known_errors": ["This method's transition states missed our check against measurements: r²SCAN+rVV10 put 18 of 19, mostly of small molecules on silicon and metals, lower against the gas than experiments do, and was off by 0.38 eV on average (76% of their mean size, or 3.7 decades in a rate at 250 °C), and rev-vdW-DF2 by 0.30 eV (59%). A second check judged r²SCAN+rVV10's mean errors by pass marks that we fixed beforehand. Its measurements are mostly of small molecules, and its desorptions mostly of weakly bound ones, near 200 K. The 55 free-energy barriers to desorption from metals were 22% off, mostly too high, which passes, but is no better than guessing one value for all (rev-vdW-DF2 was 30% off, mostly too low, and misses). Without Au and Ag r²SCAN+rVV10's error is 32%, which would miss. The 31 on bare oxides and graphite were 18% off, which passes (rev-vdW-DF2 was 29% off, and misses). The 20 prefactors of desorption were 1.5 decades off, mostly too high, which only just passes, but is no better than guessing one value for all. The 16 free-energy barriers to a first reaction on metals were 26% off, mostly too low, which misses (rev-vdW-DF2 was 26% off, mostly too low, and misses). The 14 free-energy barriers to a layer's decomposition on metals were 51% off, mostly too high, which misses, and is no better than guessing one value for all (rev-vdW-DF2 was 50% off, and misses). The worst was four times too high, in a perfect layer that left its fragments no free site, and 3 more layers gave no value. The 10 chances that a precursor reacts at a collision were 4.2 decades off, too high in 8, which misses, and is no better than guessing one value for all (rev-vdW-DF2 was 4.0 decades off, too high in 8, and misses). About half of those references are our estimates from the dose that saturates a face, whereas the calculation is for its best site. The 12 chances that H₂ or CH₄ reacts at a collision with a metal were 1.6 decades off, too high in 12, which passes (rev-vdW-DF2 was 1.0 decades off, too high in 10, and passes). The 43 full layers' densities were 27% off, which misses. On metals the outcome was right for 42 of 43 molecules that react on heating, and 18 of 27 that leave whole, which misses. Another 5 of its slowest cases hadn't ended. No rate was checked for a precursor of Mo, Ru or Hf, on a native oxide, or for any precursor on a layer.", "The layer is one packing in a small periodic cell, on an ideal slab, and a missing molecule repeats in every cell. A real layer has a range of gaps, and boundaries and dirt, and can spread aside to make room. A co-reactant can also change it, as by hydrolysing a silane's remaining ligands. So these numbers don't say whether a real film grows. No barrier in a layer has been checked against a measurement.", "Forty cases on layers were searched again, from another seed and with twice the effort. In r²SCAN+rVV10, 76 bound states moved by 0.06 eV on average (5% of the binding), and three were lower by 0.2 to 0.9 eV. 126 reactions' tops moved by 0.15 eV (13% of their mean distance from the gas's level): 12 were lower by 0.2 to 1.3 eV, and 14 higher by 0.2 to 1.0. So the fastest rate at 250 °C moved over a hundredfold on 17 of 75 faces. Both searches share their potentials and their rules for sites, and can miss the same path.", "Outside the rates, energies are electronic ones, extrapolated to no smearing, with no zero-point, thermal or entropy terms and no spin–orbit coupling. They hold for this slab and coverage, and the slab's size wasn't varied for this case.", "These are calculated steps on ideal slabs, and no forecast of whether or where a film grows, even where the methods agree. A rule that we built on such steps called 22 of 50 published cases of selective deposition rightly (44%), where always saying “no selectivity” gets 25.", "The SiO₂ slab isn't in its lowest form. The values here count from the slab as it was prepared, unless they say otherwise."], "doubts": ["This is one patch of 1.5 nm² of one glass, whose sites differ from each other and from other patches'. It has strained small rings, and hollows about 5 Å deep."], "on_the_full_layer": {"the_layer_alone": {"room_above_the_roomiest_site_Å": 6.0, "gap_eV": {"r²SCAN+rVV10": 4.85, "HSE06-D3(BJ)": 6.14}, "band_edges_from_the_vacuum_eV": {"r²SCAN+rVV10": {"highest_filled": -6.34, "lowest_empty": -1.49}, "HSE06-D3(BJ)": {"highest_filled": -7.2, "lowest_empty": -1.06}}, "dipole_e_Å": 0.16}, "binding": {"value": {"quantity": "adsorption energy of the whole precursor, which is negative where it binds", "eV": {"r²SCAN+rVV10": -0.68, "HSE06-D3(BJ)": -0.7, "optB88-vdW": -0.88, "rev-vdW-DF2": -0.6, "ωB97M-V": -0.71}, "agreement": "The slab's 5 methods with dispersion agree on the sign, and span 0.28 eV, or 41% of r²SCAN+rVV10's value."}, "held_by": "no bond or hydrogen bond, going by distances", "shortest_distances_Å": {"its O to the face's H": 2.38}, "height_of_its_Ru_above_the_undisturbed_layer's_highest_heavy_atom_Å": 0.3, "bader_charge_of_the_bound_molecule_e": 0.0}, "reactions": [{"sort": "addition of the face's O–H to its tmm ligand and its Ru", "equation": "O–H* + Ru(tmm)(CO)₃ → O–Ru(CO)₃(tmm·H)*"}, {"sort": "loss of its CO to the gas", "equation": "Ru(tmm)(CO)₃ → Ru(tmm)(CO)₂* + CO", "outcome": "DFT converged a saddle. On the way in between the inhibitors, the potential found no hump that lay above both its own top of the reaction and a level 1.1 eV under the gas.", "doubts": ["Some of these results are doubtful; see the notes after them."], "values": [{"quantity": "energy of the saddle, from the layer and the gas apart", "eV": {"r²SCAN+rVV10": 1.08, "HSE06-D3(BJ)": 1.13, "optB88-vdW": 0.86, "rev-vdW-DF2": 1.13, "ωB97M-V": 1.02}, "agreement": "The slab's 5 methods with dispersion agree on the sign, and span 0.27 eV, or 25% of r²SCAN+rVV10's value."}, {"quantity": "barrier, from the bound precursor to the saddle", "eV": {"r²SCAN+rVV10": 1.75, "HSE06-D3(BJ)": 1.83, "optB88-vdW": 1.73, "rev-vdW-DF2": 1.73, "ωB97M-V": 1.74}, "agreement": "The slab's 5 methods with dispersion span 0.10 eV, or 6% of r²SCAN+rVV10's value."}, {"quantity": "that top less the same reaction's on the clean face, each from its own reactants apart, in its own cell and at its own best site, which needn't be the same one", "eV": {"r²SCAN+rVV10": 0.04, "HSE06-D3(BJ)": 0.19, "optB88-vdW": 0.15, "rev-vdW-DF2": 0.04, "ωB97M-V": 0.19}, "agreement": "The slab's 5 methods with dispersion agree on the sign, and span 0.15 eV, about a value near zero."}, {"quantity": "reaction energy with all the products on the surface, from the layer and the gas apart", "eV": {"r²SCAN+rVV10": 0.19, "HSE06-D3(BJ)": 0.14, "optB88-vdW": -0.07, "rev-vdW-DF2": 0.28, "ωB97M-V": -0.02}, "agreement": "The slab's 5 methods with dispersion disagree on the sign, and span 0.35 eV, or 184% of r²SCAN+rVV10's value."}, {"quantity": "reaction energy with its last product in the gas, from the layer and the gas apart", "eV": {"r²SCAN+rVV10": 0.5, "HSE06-D3(BJ)": 0.45, "optB88-vdW": 0.32, "rev-vdW-DF2": 0.55, "ωB97M-V": 0.27}, "agreement": "The slab's 5 methods with dispersion agree on the sign, and span 0.28 eV, or 56% of r²SCAN+rVV10's value."}], "states": [{"state": "the reaction's top", "energy_eV": 1.08, "lengths_Å": {"Ru129–O98": 2.61, "Ru129–C140": 2.62}, "height_of_its_Ru_above_the_undisturbed_layer's_highest_heavy_atom_Å": 0.2, "bonded_neighbours_Å": {"O98": "Si74 1.58", "Ru129": "C144 1.86, C142 1.88, C131 2.08, C133 2.14, C132 2.27, C130 2.30", "C140": "O141 1.14"}, "bader_charges_e": {"O98": -1.54, "Ru129": 0.94, "C140": 1.14}, "gap_eV": {"r²SCAN+rVV10": 2.97, "HSE06-D3(BJ)": 3.89}, "dipole_e_Å": 0.07}, {"state": "the products on the surface", "energy_eV": 0.19, "lengths_Å": {"Ru129–O98": 2.19, "Ru129–C140": 5.04}, "height_of_its_Ru_above_the_undisturbed_layer's_highest_heavy_atom_Å": -0.2, "bonded_neighbours_Å": {"O98": "Si74 1.58, Ru129 2.19", "Ru129": "C144 1.85, C142 1.88, C131 2.08, C133 2.17, C132 2.25, C130 2.27, O98 2.19", "C140": "O141 1.12"}, "bader_charges_e": {"O98": -1.51, "Ru129": 0.97, "C140": 1.21}, "gap_eV": {"r²SCAN+rVV10": 3.52, "HSE06-D3(BJ)": 4.49}, "dipole_e_Å": -0.15}, {"state": "the surface without what leaves", "energy_eV": 0.5, "lengths_Å": {"Ru129–O98": 2.19}, "height_of_its_Ru_above_the_undisturbed_layer's_highest_heavy_atom_Å": -0.2, "bonded_neighbours_Å": {"O98": "Si74 1.58, Ru129 2.19", "Ru129": "C144 1.85, C142 1.88, C131 2.07, C133 2.17, C132 2.25, C130 2.27, O98 2.19"}, "bader_charges_e": {"O98": -1.51, "Ru129": 0.98}, "gap_eV": {"r²SCAN+rVV10": 3.52, "HSE06-D3(BJ)": 4.49}, "dipole_e_Å": -0.13}], "notes_on_the_results": {"doubts": ["Its saddle wasn't followed down to the reactants and the products."]}}, {"sort": "an attack at a lone pair of the inhibitor's N", "equation": "[C₉H₁₇N₂]* + Ru(tmm)(CO)₃ → [C₉H₁₇N₂]Ru(tmm)(CO)₂* + CO", "outcome": "Its products didn't keep their bonds as DFT relaxed them."}], "rates": {"celsius": [150, 250, 350], "gas_pressure_Pa": 10, "log10_collisions_with_a_site_per_second": [4.2, 4.2, 4.1], "the_whole_molecule": {"vibrations": "estimated", "entropy_of_adsorption_J_per_mol_K_at_250_C_and_1_bar": -184, "desorption": {"log10_prefactor_per_second_at_250_C": 17.6, "arrhenius_activation_energy_eV_at_250_C": {"r²SCAN+rVV10": 0.56, "rev-vdW-DF2": 0.49, "optB88-vdW": 0.76, "HSE06-D3(BJ)": 0.59, "ωB97M-V": 0.6}, "log10_rate_constant_per_second": {"r²SCAN+rVV10": [10.8, 12.1, 13.0], "rev-vdW-DF2": [11.7, 12.8, "at once"], "optB88-vdW": [8.4, 10.2, 11.4], "HSE06-D3(BJ)": [10.5, 11.9, 12.8], "ωB97M-V": [10.4, 11.8, 12.7], "spread": [3.3, 2.6, null]}}, "log10_share_of_sites_taken_if_it_did_not_react": {"r²SCAN+rVV10": [-6.6, -8.0, -8.8], "rev-vdW-DF2": [-7.5, -8.7, -9.5], "optB88-vdW": [-4.2, -6.0, -7.2], "HSE06-D3(BJ)": [-6.3, -7.7, -8.6], "ωB97M-V": [-6.2, -7.6, -8.6], "spread": [3.3, 2.7, 2.3]}}, "reactions": [{"equation": "O–H* + Ru(tmm)(CO)₃ → O–Ru(CO)₃(tmm·H)*"}, {"equation": "Ru(tmm)(CO)₃ → Ru(tmm)(CO)₂* + CO", "vibrations": "estimated", "over_its_transition_state_from_the_bound_molecule": {"log10_prefactor_per_second_at_250_C": 13.0, "log10_rate_constant_per_second": {"r²SCAN+rVV10": [-6.7, -3.0, -0.4], "rev-vdW-DF2": [-6.5, -2.8, -0.2], "optB88-vdW": [-6.5, -2.8, -0.2], "HSE06-D3(BJ)": [-7.7, -3.7, -1.0], "ωB97M-V": [-6.6, -2.8, -0.3], "spread": [1.2, 0.9, 0.8]}}, "log10_rate_per_site_per_second_if_it_were_the_only_reaction": {"r²SCAN+rVV10": [-13.3, -10.9, -9.2], "rev-vdW-DF2": [-14.0, -11.4, -9.7], "optB88-vdW": [-10.7, -8.8, -7.5], "HSE06-D3(BJ)": [-14.0, -11.4, -9.7], "ωB97M-V": [-12.7, -10.4, -8.8], "spread": [3.3, 2.6, 2.2]}}]}}, "run_times": ["annealing of the layer with the learned potential PET-MAD and D3(BJ) (128 atoms): 462 s on 16 vCPUs (AMD EPYC).", "search for the precursor's poses on the layer with the learned potential PET-MAD and D3(BJ) (145 atoms): 1,114 s on 16 vCPUs (AMD EPYC).", "search for the precursor's reaction in the layer with the learned potential PET-MAD and D3(BJ), 3 runs (145 atoms): 2,070 to 2,442 s each on 16 vCPUs (AMD EPYC, Intel Xeon).", "r²SCAN+rVV10 relaxation of a molecule in the DFT code, with the learned potential PET-MAD choosing the steps, 2 runs (2 to 17 atoms): 14 to 42 s each on 8 vCPUs (AMD EPYC).", "r²SCAN+rVV10 single point of a molecule in the DFT code, with a search for lower electronic states, 2 runs (2 to 17 atoms): 18 to 45 s each on 8 vCPUs (AMD EPYC).", "r²SCAN+rVV10 relaxation, with the learned potential PET-MAD choosing the steps, 8 runs (128 to 145 atoms): 55 to 669 s each on 16 vCPUs (AMD EPYC, Intel Xeon).", "anneals by molecular dynamics, and relaxations with a learned potential, and not DFT, 5 runs (145 atoms): 118 to 154 s each on one shared H100.", "r²SCAN+rVV10 single point, with a search for lower electronic states, 10 runs (128 to 145 atoms): 57 to 235 s each on 16 vCPUs (AMD EPYC, Intel Xeon).", "r²SCAN+rVV10 search for a saddle in the DFT code, with the learned potential PET-MAD choosing the steps, 3 runs (145 atoms): 367 to 597 s each on 16 vCPUs (AMD EPYC, Intel Xeon).", "r²SCAN+rVV10 held relaxation, with the learned potential PET-MAD choosing the steps, 2 runs (145 atoms): 72 to 115 s each on 16 vCPUs (AMD EPYC, Intel Xeon).", "rev-vdW-DF2 single point, with a search for lower electronic states (128 atoms): 59 s on 16 vCPUs (Intel Xeon).", "optB88-vdW single point, with a search for lower electronic states (128 atoms): 64 s on 16 vCPUs (AMD EPYC).", "HSE06-D3(BJ) single point, with a search for lower electronic states (128 atoms): 212 s on 16 vCPUs (AMD EPYC).", "ωB97M-V single point, with a search for lower electronic states (128 atoms): 501 s on 16 vCPUs (AMD EPYC).", "rev-vdW-DF2 single point of a molecule in the DFT code, with a search for lower electronic states, 2 runs (2 to 17 atoms): 12 to 36 s each on 8 vCPUs (AMD EPYC).", "optB88-vdW single point of a molecule in the DFT code, with a search for lower electronic states, 2 runs (2 to 17 atoms): 10 to 38 s each on 8 vCPUs (AMD EPYC).", "HSE06-D3(BJ) single point of a molecule in the DFT code, with a search for lower electronic states (17 atoms): 16 s on one H200.", "ωB97M-V single point of a molecule in the DFT code, with a search for lower electronic states (17 atoms): 24 s on one H200.", "HSE06-D3(BJ) single point of a molecule in the DFT code, with a search for lower electronic states (2 atoms): 11 s on 8 vCPUs (AMD EPYC).", "ωB97M-V single point of a molecule in the DFT code, with a search for lower electronic states (2 atoms): 28 s on 8 vCPUs (AMD EPYC).", "rev-vdW-DF2 single points on 9 structures in the DFT code, with a search for lower electronic states (145 atoms): 863 s on 16 vCPUs (Intel Xeon).", "optB88-vdW single points on 9 structures in the DFT code, with a search for lower electronic states (145 atoms): 494 s on 16 vCPUs (AMD EPYC).", "HSE06-D3(BJ) single points on 9 structures in the DFT code, with a search for lower electronic states (145 atoms): 5,116 s on 16 vCPUs (Intel Xeon).", "ωB97M-V single points on 9 structures in the DFT code, with a search for lower electronic states (145 atoms): 27,066 s on 16 vCPUs (Intel Xeon).", "r²SCAN+rVV10 force constants by finite differences in the DFT code, 3 runs (128 to 145 atoms): 128 to 2,009 s each on 16 vCPUs (AMD EPYC, Intel Xeon).", "r²SCAN+rVV10 force constants by finite differences in the DFT code (17 atoms): 810 s on 8 vCPUs (AMD EPYC)."]}